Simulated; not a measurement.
{"formula": "Sr2RhPdSn4", "space_group": "Amm2", "property": "Mössbauer parameters", "of": {"nucleus": "119Sn"}, "method": {"name": "r²SCAN", "program": "dft", "known_error": "In our tests its isomer shifts missed 27 measured ones by 0.12 mm/s on average, and its splittings were typically a quarter off, and too large for tin(II)."}, "notes": ["The parameters are for atoms at rest. Velocities are for the γ ray of 23.87 keV. The splitting has the sign of eQVzz, for the excited level's tabulated quadrupole moment Q of −132 mb (Stone, IAEA, INDC(NDS)-0833, 2021). A site's number counts its element's sites in the structure's order.", "The isomer shift is against CaSnO₃ or SnO₂, from the density at the nucleus by a straight line that is fitted to the measured shifts of 27 sites. How well it ranks similar crystals hasn't been tested.", "Spin–orbit coupling is left out, which can move the gradients at and beside Sn. In our tests it moved some heavy elements' by next to nothing, and Bi's in Bi₂Se₃ by over half."], "values": {"sites": {"Sn1": {"isomer_shift_mm_per_s": 2.0, "quadrupole_splitting_mm_per_s": -1.28, "Vzz_1e21_V_per_m2": 15.1, "asymmetry": 0.42, "Vzz_axis": "at 83° to its shortest bond (to Rh)"}, "Sn2": {"isomer_shift_mm_per_s": 2.05, "quadrupole_splitting_mm_per_s": -0.76, "Vzz_1e21_V_per_m2": 9.14, "asymmetry": 0.22, "Vzz_axis": "at 63° to its shortest bond (to Rh)"}}, "mean_isomer_shift_mm_per_s": 2.03}, "structure": {"cell": {"a": 7.659, "b": 4.397, "c": 11.861}, "sites": [["Sr", "2a", 0, 0, 0], ["Sr", "2b", 0.5, 0, 0.1171], ["Rh", "2a", 0, 0, 0.2711], ["Pd", "2b", 0.5, 0, 0.8443], ["Sn", "4c", 0.1967, 0, 0.7146], ["Sn", "4c", 0.2966, 0, 0.4015]], "relaxed_in": "r²SCAN", "starting_structure": "a calculated one from the Open Quantum Materials Database"}, "ground_state": {"method": "r²SCAN", "program": "dft", "energy_above_hull_meV_per_atom": 5, "magnetic_order": "none"}, "notes_on_the_results": {"notes": ["By Löwdin's projections, Sn1's valence shell holds 1.37 s and 2.69 p electrons, of which the p orbital along the axis of Vzz holds 0.81 electrons, and the two across it 0.94 each on average; Sn2's valence shell holds 1.39 s and 2.70 p electrons, of which the p orbital along the axis of Vzz holds 0.85 electrons, and the two across it 0.92 each on average. These counts move charge from anions to cations, so they compare only between sites with like neighbours, and to about 0.03 electron. In our tests an imbalance of under 0.2 electron followed the gradient poorly. In a few test crystals an s electron was worth about +3.6 mm/s of shift, and a p electron −0.4."]}, "run_times": {"this_property": ["r²SCAN single point with electric field gradients, 2 runs (8 atoms): 17 s (960 k-points) and 27 s (2,058 k-points) on 16 vCPUs (AMD EPYC).", "r²SCAN single point (8 atoms, 540 k-points): 56 s on 4 vCPUs (AMD EPYC).", "Together these used 15 vCPU-minutes."]}}